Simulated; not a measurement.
{"formula": "KAsBrF3", "space_group": "P-1", "property": "orbital make-up of the electronic states", "method": {"name": "r²SCAN, with Löwdin's projections of the states", "program": "our DFT code", "known_error": "In our tests on 61 crystals, our DFT code and VASP agreed within 0.05 eV on a centre and 1 point on a share nine times in ten, but another choice of orbitals often changes a share by 10 to 60% of itself, and typically moves a centre by 0.1 eV, or by 0.3 for an early metal's d and 0.7 for a metal's p."}, "notes": ["Our DFT code projects the states on free atoms' orbitals, made orthogonal by Löwdin's method, and our own script averages over energy, so counts and shares are approximate.", "A shell's centre is the mean energy of the middle 80% of its filled states, over all its element's atoms, and its marks are the means around their 10% and 90% points. Its count includes its share of the bonds, so a formally empty shell has one too.", "What a shell has below the lowest energy that is counted, as in the 2s bands of N, O and F, is left out, so its count can be short.", "Energies are from the valence-band top, and states are counted down to −12 eV, or −17 for K 3p and As 4s. A shell may have gaps between its marks, so its centre is a mean and needn't be a level. Weight in a distant band can pull a mark far out, and the centre too.", "The shares of the highest filled and the lowest empty state are means over any states that are degenerate with them. Those within 0.3 eV can differ, since a flatter band nearby can outweigh that state.", "The rest of the states lies in shells that aren't named, such as most elements' outer s, or in no orbital, as between the atoms. Most metals' empty p shells aren't projected on, so their neighbours' counts and shares take in part of that weight.", "These states are calculated without spin–orbit coupling, which would split Br 4p.", "The remaining notes are on the crystal's structure and ground state.", "The gap of a halide in r²SCAN is typically 25 to 35% too narrow, by our tests."], "structure": {"cell": {"a": 4.582, "b": 7.473, "c": 8.328, "alpha": 111.59, "beta": 99.81, "gamma": 105.77}, "sites": [["K", "2i", 0.025, 0.3379, 0.1757], ["As", "2i", 0.3247, 0.1632, 0.7186], ["Br", "2i", 0.4438, 0.7702, 0.5845], ["F", "2i", 0.2656, 0.1299, 0.9148], ["F", "2i", 0.2609, 0.7382, 0.1764], ["F", "2i", 0.3433, 0.425, 0.8115]], "relaxed_in": "r²SCAN", "starting_structure": "a calculated one from the Open Quantum Materials Database"}, "values": {"filled_shells": {"K 3p": {"electrons_per_atom": 6.0, "centre_eV": -11.8, "lower_mark_eV": -11.8, "upper_mark_eV": -11.7}, "As 4s": {"electrons_per_atom": 1.6, "centre_eV": -7.79, "lower_mark_eV": -10.8, "upper_mark_eV": -1.1}, "As 4p": {"electrons_per_atom": 1.4, "centre_eV": -4.92, "lower_mark_eV": -6.5, "upper_mark_eV": -1.2}, "Br 4p": {"electrons_per_atom": 5.6, "centre_eV": -0.67, "lower_mark_eV": -1.9, "upper_mark_eV": -0.2}, "F 2p": {"electrons_per_atom": 5.6, "centre_eV": -4.71, "lower_mark_eV": -7.2, "upper_mark_eV": -3.4}}, "shares_within_0.3_eV_of_the_valence_band_top_percent": {"Br 4p": 79, "As 4s": 8, "F 2p": 7, "As 4p": 5, "the rest": 1}, "shares_within_0.3_eV_of_the_conduction_band_bottom_percent": {"As 4p": 66, "F 2p": 14, "Br 4p": 5, "As 4s": 1, "the rest": 15}, "shares_of_the_highest_filled_state_percent": {"Br 4p": 78, "As 4s": 9, "F 2p": 7, "As 4p": 5, "the rest": 1}, "shares_of_the_lowest_empty_state_percent": {"As 4p": 55, "F 2p": 12, "Br 4p": 1, "the rest": 31}}, "ground_state": {"method": "r²SCAN", "program": "our DFT code", "energy_above_hull_meV_per_atom": 0, "magnetic_order": "none"}, "notes_on_the_results": {"notes": ["The highest energy at which K 3p holds most of the states is −11.70 eV, and the next band begins 0.95 eV above that."]}, "run_times": {"this_property": ["Our DFT code, r²SCAN single point with density of states (12 atoms, 96 k-points, 936-point k-mesh for the density of states): 44 s on 16 vCPUs (Intel Xeon)."]}}